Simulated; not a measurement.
{"formula": "BaSr2As2", "space_group": "P-3m1", "property": "point defect", "of": {"defect": "As vacancy"}, "method": {"name": "DD-RSH-CAM supercell at one k-point, with the atoms held where r²SCAN+rVV10 left them after a search in PBEsol, and corrected for its size", "program": "VASP 6.6.1, with our DFT code for the band gap and the permittivities, and pydefect 0.10.1 for the correction", "known_error": "Seven anion vacancies' levels were 0.2 eV from measured ones on average."}, "notes": ["Charges from +3 to +1 were calculated, in a supercell of 50 atoms whose images lie 11.9 Å apart. There, at one mean-value k-point, away from Γ, VASP relaxed six defect structures with PBEsol, and then, with r²SCAN+rVV10, the best at each charge that the defect held. A relaxation stops, often at its first step in the second functional, once it is predicted to gain under 4 meV more in the first or 8 meV in the second, and that gain is counted. One that runs out of steps may have up to 50 meV left. The size correction (after Kumagai and Oba) uses a static permittivity of 13.6 to 15.8 by axis.", "Only the nearest neighbours are listed, so longer bonds may be left out.", "The remaining notes are on the crystal's structure and ground state.", "The gap in r²SCAN+rVV10 is typically 20 to 30% too narrow, by our tests."], "caution": "Some of these results are doubtful; see the notes after them.", "values": {"host_band_gap_eV": 2.32, "stable_charges": [3, 2, 1, 0], "further_charges_may_be_stable": true, "transition_levels": [{"charges": "+3/+2", "above_valence_band_eV": 0.2, "below_conduction_band_eV": 2.12}, {"charges": "+2/+1", "above_valence_band_eV": 1.13, "below_conduction_band_eV": 1.19}, {"charges": "+1/0", "above_valence_band_eV": null, "below_conduction_band_eV": null}]}, "structure": {"cell": {"a": 5.116, "c": 7.905}, "sites": [["Ba", "1a", 0, 0, 0], ["Sr", "2d", "1/3", "2/3", 0.3496], ["As", "2d", "1/3", "2/3", 0.7591]], "relaxed_in": "r²SCAN+rVV10", "starting_structure": "a calculated one from the Alexandria database"}, "ground_state": {"method": "r²SCAN+rVV10", "program": "our DFT code", "energy_above_hull_meV_per_atom": 2, "magnetic_order": "none"}, "notes_on_the_results": {"notes": ["VASP then ran DD-RSH-CAM on three of the defect's structures and on the perfect cell, with the atoms held. Those are the states that were stable in r²SCAN or might become so, and the hybrid hasn't tested any other charge. The valence-band top is the perfect cell's highest level, moved by r²SCAN's step from its k-point to the true top, and the gap of 2.3 eV is DD-RSH-CAM's by our DFT code. DD-RSH-CAM's share of exact exchange falls from 100% at short range to 15% at long range, which is the inverse of the crystal's electronic permittivity, and is half way between at 0.4 Å.", "As the Fermi level rises through the gap, the defect's charge goes from +3 to +2, then +1, then 0. (+3/+2) lies 0.20 eV above the valence-band top and 2.12 eV below the conduction-band bottom. (+2/+1) lies 1.13 eV above the valence-band top and 1.19 eV below the conduction-band bottom. (+1/0) isn't settled: at a charge of 0, its electron might trap itself in so polar a crystal, and no distortion that would trap it was calculated. It isn't known whether the defect can turn negative.", "Counting from the valence-band top, the study from r²SCAN+rVV10's energies, in HSE06's gap of 2.0 eV, has (+2/+1) at 0.98 eV; (+1/0) not settled. That puts (+2/+1) 1.05 eV below HSE06's conduction-band bottom.", "At a charge of +3, one Sr atom nearby moves 1.2 Å away from the site, and then has 4 As at 3.00 to 3.24 Å and 3 Ba at 3.60 to 3.64 Å. At a charge of +2, with one unpaired electron and 52% of the atoms' spin on three Sr and three As, one Sr atom nearby moves 1.1 Å away from the site, and then has 4 As at 3.00 to 3.31 Å and 2 Ba at 3.64 Å. At a charge of +1, one Sr atom nearby moves 1.0 Å away from the site, and then has 4 As at 3.01 to 3.44 Å and 1 Ba at 3.67 Å.", "That near the valence-band top, and at so high a charge, (+3/+2) may not lie in the gap at all, given the error of the correction for the cell's size."]}, "run_times": {"this_property": ["Our DFT code, r²SCAN DFPT permittivity and Born charges with their ground state (5 atoms, 108 k-points, further k-points of its own for the field's response): 32 s on 4 vCPUs (AMD EPYC).", "Our DFT code, RPA@r²SCAN dielectric matrix at one q-point with its ground state (5 atoms, 4 k-points, 748 empty bands, 150 eV screening cutoff): 11 s on 16 vCPUs (AMD EPYC).", "Our DFT code, DD-RSH-CAM single point (5 atoms, 75 k-points): 22 s on 16 vCPUs (AMD EPYC).", "Our DFT code, DD-RSH-CAM's screened stand-in single point with band energies (5 atoms, 75 k-points, bands at 3 k-points): 39 s on 16 vCPUs (AMD EPYC).", "Our DFT code, r²SCAN single point, 2 runs (5 atoms): 7 s (75 k-points) and 9 s (288 k-points) on 4 vCPUs (AMD EPYC).", "Our DFT code, r²SCAN single point with band energies, 4 runs (5 atoms, 75 k-points): from 8 s (bands at 21 k-points) to 12 s (bands at 61 k-points) on 4 vCPUs (AMD EPYC), summing to 38 s.", "Our DFT code, HSE06 single point with band energies (5 atoms, 75 k-points, bands at 3 k-points): 32 s on 16 vCPUs (AMD EPYC).", "Our DFT code, r²SCAN single point with band energies (5 atoms, 144 k-points, bands at 4 k-points): 6 s on 4 vCPUs (AMD EPYC).", "Our DFT code, r²SCAN DFPT Γ-point phonons, permittivity and Born charges with their ground state (5 atoms, 108 k-points, further k-points of its own for the field's response): 24 s on 16 vCPUs (AMD EPYC).", "pydefect, finite-size charge corrections, 12 runs: 2 to 3 s each on 4 vCPUs, summing to 32 s.", "Its runs, timed or not, include those on the perfect crystal, and the semilocal search for the defect's structures."]}}